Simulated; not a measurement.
{"formula": "Rb3BaBi(P2O7)2", "space_group": "P2_1", "property": "refractive index and optical absorption", "method": {"name": "r²SCAN with spin–orbit coupling, by independent particles, with the shift that would give HSE06's gap without the coupling, and without excitons, local fields or phonons", "program": "dft", "known_error": "In our tests it missed 15 measured gaps of compounds of Tl, Pb or Bi by 0.4 eV on average, mostly too low, and eight refractive indices were 4% too high."}, "notes": ["Each transition is smeared by 0.1 eV, which limits how well an onset is placed.", "The remaining notes are on the crystal's structure and ground state.", "With spin–orbit coupling a gap in r²SCAN is usually too narrow, so it needn't be nearer the real one than the gap without."], "caution": "The crystal's structure or ground state is in some doubt; see the notes after the results.", "values": {"refractive_index_at_long_wavelengths": 1.65, "electronic_permittivity": 2.71, "refractive_index_at_589_nm": 1.67, "refractive_index_at_589_nm_by_polarisation": {"at 29° from c": 1.66, "along b": 1.66, "at 45° from a": 1.68}, "birefringence_at_long_wavelengths": 0.024, "birefringence_at_589_nm": 0.027, "abbe_number": 45, "onset_of_direct_absorption_at_1_per_μm_eV": 5.19, "onset_above_band_gap_eV": 0.03, "onset_of_direct_absorption_at_10_per_μm_eV": 5.24, "direct_absorption_at_589_nm_per_μm": 0, "efficiency_of_an_ideal_solar_cell_0.5_μm_thick_by_direct_absorption_percent": 0.0}, "structure": {"cell": {"a": 8.928, "b": 9.922, "c": 9.114, "beta": 106.67}, "sites": [["Rb", "2a", 0.0164, 0, 0.2389], ["Rb", "2a", 0.1852, 0.052, 0.7967], ["Rb", "2a", 0.3219, 0.661, 0.1907], ["Ba", "2a", 0.2552, 0.3268, 0.4782], ["Bi", "2a", 0.5014, 0.6379, 0.7731], ["P", "2a", 0.1265, 0.3092, 0.0889], ["P", "2a", 0.178, 0.7068, 0.5615], ["P", "2a", 0.368, 0.3694, 0.9334], ["P", "2a", 0.3807, 0.93, 0.5228], ["O", "2a", -0.0037, 0.7608, 0.0506], ["O", "2a", 0.0036, 0.6903, 0.5092], ["O", "2a", 0.0765, 0.4019, 0.1972], ["O", "2a", 0.2106, 0.8585, 0.507], ["O", "2a", 0.2285, 0.193, 0.1785], ["O", "2a", 0.2466, 0.7062, 0.7381], ["O", "2a", 0.248, 0.4073, 0.0293], ["O", "2a", 0.2721, 0.6087, 0.4948], ["O", "2a", 0.2743, 0.3526, 0.7686], ["O", "2a", 0.3578, 0.0752, 0.5603], ["O", "2a", 0.4175, 0.9098, 0.3714], ["O", "2a", 0.4497, 0.2386, 0.0016], ["O", "2a", 0.484, 0.4855, 0.9608], ["O", "2a", 0.4999, 0.3553, 0.3468]], "relaxed_in": "r²SCAN", "starting_structure": "a measured one from the Crystallography Open Database"}, "ground_state": {"method": "r²SCAN", "program": "dft", "energy_above_hull_meV_per_atom": 0, "magnetic_order": "none"}, "notes_on_the_results": {"notes": ["Every transition is moved up by 0.93 eV, which without the coupling would make the least direct gap 6.43 eV, as in HSE06. The coupling narrows r²SCAN's least direct gap by 1.24 eV, to 4.25 eV, which the shift makes 5.19 eV. It narrows r²SCAN's band gap by 1.21 eV, and the same change turns the 6.36 eV in HSE06 into 5.15 eV.", "Up to 12 eV, the mean ε₂, smoothed by 0.1 eV, has peaks of 1.1 at 5.4 eV, 0.80 at 6.4 eV, 1.4 at 7.3 eV and 2.5 at 11.4 eV.", "Without the coupling, by the same functional and shift, absorption would reach 1 per μm at 6.43 eV, which is 0.07 eV above its band gap of 6.36 eV; the index at 589 nm would be 1.65; the Abbe number would be 52.9; a film's efficiency would be 0.0%.", "The remaining notes are on the crystal's structure and ground state.", "The ground state's band edges weren't searched for again with spin–orbit coupling, so its gap with that may be too wide.", "Without spin–orbit coupling, a wide gap in r²SCAN of an oxide of Bi is typically within about 10% of the measured edge of absorption."]}, "run_times": {"this_property": ["r²SCAN single point (46 atoms, 16 k-points): 18 s on 16 vCPUs (AMD EPYC).", "HSE06 single point with band energies (46 atoms, 8 k-points, bands at 4 k-points): 84 s on 32 vCPUs (Intel Xeon).", "r²SCAN+SOC single point with band energies (46 atoms, 16 k-points, with a search for the band edges over many further k-points): 74 s on 16 vCPUs (AMD EPYC).", "r²SCAN+SOC single point with independent-particle optics (46 atoms, 3×3×3 k-mesh, 6×6×6 k-mesh for the optics, 642 bands): 27 min on 16 vCPUs (AMD EPYC).", "r²SCAN single point with independent-particle optics, 2 runs (46 atoms, 321 bands): 99 s (24 k-points, k·p interpolation between the k-points) and 5.8 min (3×3×3 k-mesh, 6×6×6 k-mesh for the optics) on 16 vCPUs.", "Together these used 10 vCPU-hours."]}}